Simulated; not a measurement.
{"formula": "Sc2RuC2", "space_group": "P4/mbm", "property": "plasma frequency and Fermi velocity", "method": {"name": "r²SCAN", "program": "The DFT code and BoltzTraP2 26.3.1", "known_error": "In our tests on 28 metals, its plasma frequencies missed the measured ones by 13% in the median and were mostly too high, most of all in the magnets Fe and FeSn, at 1.7 and 2.6 times the measured."}, "notes": ["BoltzTraP2 interpolated the bands from 441 irreducible k-points. The sums over the Fermi surface are at 300 K, without spin–orbit coupling. The plasma frequency is Drude's, unscreened. All electrons are taken to have one mean free path λ, which isn't calculated. Correlations that make electrons heavier are left out."], "structure": {"cell": {"a": 5.779, "c": 3.415}, "sites": [["Sc", "4g", 0.1814, 0.6814, 0], ["Ru", "2b", 0, 0, 0.5], ["C", "4h", 0.4015, 0.9015, 0.5]], "relaxed_in": "r²SCAN", "starting_structure": "a calculated one from the Alexandria database"}, "values": {"plasma_frequency_eV": 3.92, "rms_fermi_velocity_1e5_m_per_s": 5.71, "resistivity_times_mean_free_path_1e-16_ohm_m2": 19.0, "lowest_plasma_frequency_eV": 2.56, "highest_plasma_frequency_eV": 5.74, "resistivity_times_mean_free_path_along_best_axis_1e-16_ohm_m2": 9.57, "resistivity_times_mean_free_path_along_worst_axis_1e-16_ohm_m2": 37.6}, "ground_state": {"method": "r²SCAN", "program": "dft", "energy_above_hull_meV_per_atom": 72, "magnetic_order": "none"}, "notes_on_the_results": {"notes": ["The plasma frequency is 2.56 eV in the ab plane and 5.74 along c, with a root mean square of 3.92. On their own k-mesh, these sums have 0.21 states per eV and atom at the Fermi level.", "The resistivity times λ is 37.6 × 10⁻¹⁶ Ω m² in the ab plane and 9.57 along c, with a harmonic mean of 19.0."]}, "run_times": {"this_property": ["r²SCAN single point with band energies (10 atoms, 384 k-points, bands at 80 k-points): 12 s on 4 vCPUs (AMD EPYC).", "r²SCAN single point with band energies, 4 runs (10 atoms, 384 k-points): from 9 s (bands at 175 k-points) to 13 s (bands at 320 k-points) on 16 vCPUs (AMD EPYC), summing to 42 s.", "BoltzTraP2, band interpolation and Boltzmann transport, 3 runs (10 atoms, 4 bands): from 3 s (80 irreducible k-points) to 5 s (441 irreducible k-points) on 4 vCPUs (AMD EPYC), summing to 12 s.", "Together these used 13 vCPU-minutes."]}}